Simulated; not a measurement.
{"formula": "Ba2P2S6", "space_group": "P2_1/c", "property": "point defect", "of": {"defect": "As on S's site", "site": ["S", "4e", 0.3136, 0.5265, 0.2508]}, "method": {"name": "HSE06 supercell at one k-point, with the atoms held where r²SCAN+rVV10 left them after a search in PBEsol, and corrected for its size", "program": "VASP 6.6.1, with our DFT code for the band gap and the permittivities, and pydefect 0.10.1 for the correction", "known_error": "Only two deep acceptors' levels were checked, which were 0.06 and 0.13 eV deeper than measured."}, "notes": ["Charges from +3 to −1 were calculated, in a supercell of 60 atoms whose images lie 10.1 Å apart. There, at one mean-value k-point, away from Γ, VASP relaxed 18 defect structures with PBEsol, and then, with r²SCAN+rVV10, the best at each charge that the defect held. A relaxation stops, often at its first step in the second functional, once it is predicted to gain under 4 meV more in the first or 8 meV in the second, and that gain is counted. One that runs out of steps may have up to 50 meV left. The size correction (after Kumagai and Oba) uses a static permittivity of 8.2 to 9.1 by axis. Of three sites it is on the one that is lowest at a charge of −1, by 0.05 and 0.16 eV in PBEsol. Its other charges were started only there, and on another site its levels may differ.", "The remaining notes are on the crystal's structure and ground state.", "The gap in r²SCAN+rVV10 is typically 20 to 30% too narrow, by our tests."], "caution": "Some of these results are doubtful; see the notes after them.", "values": {"host_band_gap_eV": 4.3, "stable_charges": [3, 2, 1, 0, -1], "transition_levels": [{"charges": "+3/+2", "above_valence_band_eV": 0.26, "below_conduction_band_eV": 4.04}, {"charges": "+2/+1", "above_valence_band_eV": 0.35, "below_conduction_band_eV": 3.94}, {"charges": "+1/0", "above_valence_band_eV": 1.14, "below_conduction_band_eV": 3.15}, {"charges": "0/-1", "above_valence_band_eV": 1.93, "below_conduction_band_eV": 2.37}]}, "structure": {"cell": {"a": 6.738, "b": 7.568, "c": 11.951, "beta": 123.17}, "sites": [["Ba", "4e", 0.2103, 0.0932, 0.2497], ["P", "4e", 0.1067, 0.6154, 0.061], ["S", "4e", 0.1369, 0.2054, 0.9622], ["S", "4e", 0.283, 0.7023, 0.9784], ["S", "4e", 0.3136, 0.5265, 0.2508]], "relaxed_in": "r²SCAN+rVV10", "starting_structure": "a measured one from the Crystallography Open Database"}, "ground_state": {"method": "r²SCAN+rVV10", "program": "our DFT code", "energy_above_hull_meV_per_atom": 0, "magnetic_order": "none"}, "notes_on_the_results": {"notes": ["VASP then ran HSE06 on five of the defect's structures and on the perfect cell, with the atoms held. Those are the states that were stable in r²SCAN or might become so, and the hybrid hasn't tested any other charge. The valence-band top is the perfect cell's highest level, moved by r²SCAN's step from its k-point to the true top, and the gap of 4.3 eV is HSE06's by our DFT code.", "As the Fermi level rises through the gap, the defect's charge goes from +3 to +2, then +1, then 0, then −1. (+3/+2) lies 0.26 eV above the valence-band top and 4.04 eV below the conduction-band bottom. (+2/+1) lies 0.35 eV above the valence-band top and 3.94 eV below the conduction-band bottom. (+1/0) lies 1.14 eV above the valence-band top and 3.15 eV below the conduction-band bottom. (0/−1) lies 1.93 eV above the valence-band top and 2.37 eV below the conduction-band bottom.", "Counting from the valence-band top, the study from r²SCAN+rVV10's energies, in the same gap, has (+3/+2) at 0.24 eV; (+2/+1) at 0.39 eV; (+1/0) at 1.04 eV; (0/−1) at 1.94 eV.", "At a charge of −1, it has 1 P at 2.16 Å, where S had 1 P at 2.02 Å. At a charge of 0, with one unpaired electron and 71% of the atoms' spin on one As, it has 1 P at 2.23 Å, where S had 1 P at 2.02 Å. At a charge of +1, it has 1 P at 2.23 Å and 1 S at 2.43 Å, where S had 1 P at 2.02 Å, and lies 0.6 Å off the site, and one S atom has moved 0.8 Å towards the defect's site. At a charge of +2, with one unpaired electron and 62% of the atoms' spin on one As, it has 2 S at 2.29 Å, where S had 1 P at 2.02 Å (of which 1 P is now 2.83 Å away), and lies 1.5 Å off the site, and one S atom has moved 1.2 Å towards the defect's site. At a charge of +3, it has 3 S at 2.28 to 2.43 Å, where S had 1 P at 2.02 Å (of which 1 P is now 3.56 Å away), and lies 2.1 Å off the site, and one S atom has moved 2.2 Å towards the defect's site.", "That near the valence-band top, and at so high a charge, (+3/+2) may not lie in the gap at all, given the error of the correction for the cell's size.", "At a charge of +3 it has moved so far that it is really an interstitial beside a vacancy. Only the nearest neighbours are listed, so longer bonds may be left out.", "The charge +2 is stable by only 0.04 eV, which is within this method's error, so it may not be stable at all. In the study in r²SCAN, the last hole at a charge of +3 is bound hardly more deeply, if at all, than one that traps itself in the perfect crystal, which gains perhaps 0.21 eV with its self-interaction avoided. So it may belong or pass to the host, and that charge may not be stable. HSE06 often makes so wide a gap too narrow, by a few tenths of an eV or, in the widest, by over 2 eV, so levels may lie further from one edge or both than is given, and one just inside the true gap may be missed."]}, "run_times": {"this_property": ["Our DFT code, r²SCAN single point (20 atoms, 24 k-points): 14 s on 4 vCPUs (AMD EPYC).", "Our DFT code, r²SCAN single point (20 atoms, 72 k-points): 11 s on 16 vCPUs (AMD EPYC).", "Our DFT code, r²SCAN single point with band energies, 2 runs (20 atoms, 24 k-points): 9 s (bands at 31 k-points) and 14 s (bands at 52 k-points) on 16 vCPUs (AMD EPYC).", "Our DFT code, r²SCAN single point with band energies (20 atoms, 36 k-points, bands at 4 k-points): 16 s on 4 vCPUs (AMD EPYC).", "Our DFT code, HSE06 single point with band energies (20 atoms, 12 k-points, bands at 5 k-points): 3.0 min on 16 vCPUs (AMD EPYC).", "Our DFT code, r²SCAN DFPT Γ-point phonons, permittivity and Born charges with their ground state (20 atoms, 24 k-points, further k-points of its own for the field's response): 62 s on 16 vCPUs (AMD EPYC).", "pydefect, finite-size charge corrections, 23 runs: 2 to 3 s each on 4 vCPUs, summing to 51 s.", "Its runs, timed or not, include those on the perfect crystal, and the semilocal search for the defect's structures."]}}